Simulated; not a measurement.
{"formula": "C22H18O8Zn", "space_group": "C2", "property": "band gap under pressure", "method": {"name": "r²SCAN+rVV10, from cells of slightly less and more volume with the shape and atoms relaxed, at 0 K", "program": "dft", "known_error": "In our tests of r²SCAN on nine mostly stiff crystals without moments, the gap's dE/d ln V was on average 1.0 eV from the measured one and its dE/dP 7 meV per GPa, though a soft crystal's error per GPa can be many times that."}, "notes": ["Its molecules, chains or layers are only weakly bound to one another, so the modulus, and any slope per GPa, is rough.", "The remaining notes are on the crystal's structure and ground state.", "In a crystal of molecules, the gap in r²SCAN+rVV10 was typically 35 to 45% narrower than by G₀W₀ in our tests."], "structure": {"cell": {"a": 15.258, "b": 5.462, "c": 11.689, "beta": 95.84}, "sites": [["Zn", "2a", 0, -0.0092, 0], ["H", "4c", 0.0115, 0.6781, 0.72], ["H", "4c", 0.0252, 0.0353, 0.5953], ["H", "4c", 0.0597, 0.6022, 0.119], ["H", "4c", 0.1197, 0.3411, 0.5094], ["H", "4c", 0.1408, 0.7733, 0.0881], ["H", "4c", 0.1503, 0.5269, 0.3046], ["H", "4c", 0.1646, 0.1707, 0.1777], ["H", "4c", 0.2037, 0.2221, 0.9413], ["H", "4c", 0.2189, 0.8354, 0.4403], ["C", "4c", 0.0621, 0.3248, 0.8688], ["C", "4c", 0.0822, 0.6784, 0.7423], ["C", "4c", 0.0963, 0.0328, 0.6149], ["C", "4c", 0.1191, 0.5055, 0.8189], ["C", "4c", 0.1339, 0.8532, 0.6923], ["C", "4c", 0.1486, 0.2023, 0.5679], ["C", "4c", 0.2122, 0.5044, 0.8472], ["C", "4c", 0.2272, 0.8507, 0.7222], ["C", "4c", 0.221, 0.5285, 0.3277], ["C", "4c", 0.2407, 0.1997, 0.5971], ["C", "4c", 0.2354, 0.174, 0.1999], ["O", "4c", 0.0202, 0.3387, 0.1458], ["O", "4c", 0.0778, 0.7702, 0.0985], ["O", "4c", 0.0993, 0.1509, 0.9306], ["O", "4c", 0.2506, 0.3376, 0.9224]], "relaxed_in": "r²SCAN+rVV10", "starting_structure": "a measured one from the Crystallography Open Database"}, "values": {"gap_slope_with_pressure_meV_per_GPa": -136, "gap_slope_with_log_volume_eV": 1.63, "least_direct_gap_slope_with_log_volume_eV": 1.61, "hydrostatic_bulk_modulus_GPa": 12.0}, "ground_state": {"method": "r²SCAN+rVV10", "program": "dft", "energy_above_hull_meV_per_atom": 152, "band_gap_eV": 2.45, "magnetic_order": "none"}, "notes_on_the_results": {"notes": ["With 2% less and more volume (steps of 0.02 in ln V), and the shape and atoms relaxed, the pressure changes by +0.26 and −0.22 GPa, which is a bulk modulus of 12.0 GPa. Each 1% of volume changes a by 0.17%, b by 0.20% and c by 0.62%, and the angles too.", "The r²SCAN+rVV10 gap changes by −34 meV when squeezed and by +32 meV when stretched, so dE/d ln V is 1.63 eV and dE/dP is −136.0 meV per GPa.", "The least direct gap changes by −33 meV when squeezed and by +31 meV when stretched, so its dE/d ln V is 1.61 eV and its dE/dP is −134.2 meV per GPa.", "The remaining notes are on the crystal's structure and ground state.", "Its volume ends 10% smaller and its cell's c ends 8% shorter than in the measured structure from which it began. The calculation leaves out thermal and zero-point expansion."]}, "run_times": {"this_property": ["r²SCAN+rVV10 relaxation in a fixed cell, 9 runs (49 atoms, 96 k-points): from 47 s (1 step) to 2.1 min (9 steps) on 16 vCPUs, summing to 13 min.", "r²SCAN+rVV10 single point with band energies, 3 runs (49 atoms, 24 k-points, bands at 28 k-points): 18 to 28 s each on 16 vCPUs (Intel Xeon), summing to 66 s.", "Together these used 3.7 vCPU-hours."]}}